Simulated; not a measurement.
{"formula": "AgAuSe2", "space_group": "P2_1/c", "property": "relaxed structure and formation energy", "method": {"name": "r²SCAN", "program": "dft", "known_error": "On compounds other than oxides and halides in our tests, it missed measured formation enthalpies by 0.06 eV per atom and volumes by 1.6% on average. Its competing phases and elements may have used any of our builds. Put on one zero, their energies agreed within 0.13 meV per atom in nine of ten, but about one magnetic run in fifty ended in another state."}, "notes": ["A learned potential took the relaxation's first steps, and DFT finished it. No distortion of lower symmetry was looked for, except any that an order of spins or orbitals brings, so the crystal may be unstable against one.", "The values with spin–orbit coupling rest on a further run, with no atom moved. All the others leave it out.", "The hull is built from a list of measured and predicted phases of these elements, in the same method. Most of those were relaxed by a learned potential and then loosely by DFT, which in a few left the potential's cell as it was.", "In our tests the cohesive energies of 22 transition metals missed by 0.4 eV per atom on average, and a compound carries its elements' errors in proportion.", "The states at the Fermi level are averaged over about 0.1 eV.", "The formation energy is relative to fcc Ag, fcc Au and trigonal Se.", "r²SCAN puts Cu's and Ag's filled d levels too high, so such a compound's gap is typically 0.6 to 1.1 eV too narrow, and can close."], "values": {"formation_energy_eV_per_atom": -0.117, "energy_above_hull_meV_per_atom": 19, "cohesive_energy_eV_per_atom": 2.95, "band_gap_eV": 0.0, "states_at_fermi_level_per_eV_per_atom": 0.23, "unenhanced_sommerfeld_coefficient_mJ_per_K2_per_mol_of_atoms": 0.55, "density_g_per_cm3": 8.38, "volume_Å3_per_atom": 22.92, "magnetic_order": "none", "formation_energy_with_spin_orbit_eV_per_atom": -0.119, "band_gap_with_spin_orbit_eV": 0.0, "states_at_fermi_level_with_spin_orbit_per_eV_per_atom": 0.22, "dimensions_of_bonding": 3, "is_polar": false, "nearest_neighbours_Å": {"Au–Se": 2.51, "Ag–Se": 2.55}, "neighbours": {"Ag": "6 Se (2 at 2.55, 2 at 2.89 and 2 at 3.51 Å, the nearest two 180° apart) [AgSe₆ octahedron, uneven bonds, angles 79 to 101°]", "Au": "4 Se (2 at 2.51 and 2 at 2.55 Å) [AuSe₄ square, angles 86 to 94°]", "Se": "2 Au at 2.51 and 2.55 Å and 3 Ag (1 at 2.55, 1 at 2.89 and 1 at 3.51 Å)"}, "shortest_distances_of_other_pairs_Å": {"Ag–Au": 3.74}, "lowest_mixture_of_other_formulas": [{"formula": "AgAuSe4", "space_group": "P2_1/m", "share_of_atoms": 0.375, "formation_energy_eV_per_atom": -0.106, "structure_is_by_analogy": true}, {"formula": "Ag3AuSe2", "space_group": "I4_132", "share_of_atoms": 0.375, "formation_energy_eV_per_atom": -0.148, "structure_is_from": "the Materials Project"}, {"formula": "AuSe", "space_group": "C2/m", "share_of_atoms": 0.25, "formation_energy_eV_per_atom": -0.132, "structure_is_from": "the Materials Project"}], "energy_above_that_mixture_meV_per_atom": 12}, "structure": {"cell": {"a": 6.399, "b": 4.638, "c": 6.557, "beta": 109.59}, "sites": [["Ag", "2a", 0, 0, 0], ["Au", "2d", 0.5, 0, 0.5], ["Se", "4e", 0.2703, 0.135, 0.738]], "relaxed_in": "r²SCAN", "before_relaxation": {"source": "a calculated one, made by putting other elements into a structure from the Materials Project or the Crystallography Open Database and relaxing it with the learned potential PET-OMat", "space_group": "P2_1/c", "cell": {"a": 6.386, "b": 4.762, "c": 6.585, "beta": 107.73}, "sites": [["Ag", "2a", 0, 0, 0], ["Au", "2d", 0.5, 0, 0.5], ["Se", "4e", 0.2677, 0.1482, 0.7416]]}}, "notes_on_the_results": {"notes": ["Through its 6 Se, Ag shares edges with 6 Ag and 2 Au, and corners with 8 Au. Through its 4 Se, Au shares edges with 2 Ag, and corners with 8 Ag and 4 Au (Au–Se–Au 105°).", "The crystal lies 19 meV per atom above another structure of this formula, one from Alexandria in space group C2/m. That structure has a formation energy of −0.136 eV per atom and 23.2 Å³ per atom, and is listed with 4 atoms in its primitive cell. On its own mesh of k-points, that structure's gap is zero in r²SCAN.", "No lower state came from starting with parallel spins.", "It has no gap, as the valence and conduction bands overlap, by at least 0.37 eV.", "With spin–orbit coupling it has no gap, as the valence and conduction bands overlap by at least 0.37 eV. Without it there is none, as they overlap by at least 0.37 eV. The two overlaps come from different k-points, so a change in them needn't all be the coupling's."]}, "run_times": {"relaxation_and_ground_state": ["r²SCAN single point, 4 runs (8 atoms): from 8 s (180 k-points, light settings) to 18 s (180 k-points, spin-polarised, light settings) on 4 vCPUs, summing to 55 s.", "r²SCAN single point (8 atoms, 504 k-points): 9 s on 16 vCPUs (AMD EPYC).", "r²SCAN relaxation (8 atoms, 96 k-points, 6 steps): 23 s on 4 vCPUs (Intel Xeon 6975P-C).", "r²SCAN relaxation (8 atoms, 200 k-points, 5 steps): 7 s on 16 vCPUs (AMD EPYC).", "r²SCAN single point with band energies, 4 runs (8 atoms, 252 k-points): from 13 s (bands at 15 k-points) to 2.1 min (bands at 1,191 k-points) on 4 vCPUs, summing to 3.5 min.", "r²SCAN single point with density of states (8 atoms, 120 k-points, 960-point k-mesh for the density of states): 7 s on 16 vCPUs (AMD EPYC).", "r²SCAN+SOC single point with density of states (8 atoms, 120 k-points, 960-point k-mesh for the density of states): 32 s on 16 vCPUs (AMD EPYC).", "r²SCAN+SOC single point with band energies (8 atoms, 120 k-points, bands at 15 k-points): 29 s on 4 vCPUs (Intel Xeon 6975P-C).", "Together these used 36 vCPU-minutes."]}}